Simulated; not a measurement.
{"formula": "ZnNi3O7", "space_group": "R-3", "property": "lattice thermal conductivity", "of": {"temperature_K": 300}, "method": {"name": "the phonons' Boltzmann equation with three-phonon, four-phonon and isotope scattering, and wave-like tunnelling between branches, on forces from r²SCAN+U", "program": "The DFT code, phono3py 4.13 and FourPhonon 1.3, with our own scripts for the force constants", "known_error": "Our test against measurement left out runs that failed such a check."}, "notes": ["The crystal is taken as perfectly ordered, and any mixing of its elements on one kind of site, as in a solid solution, would usually lower the conductivity, and greatly if their masses differ widely.", "An element's sites are numbered in the order in which the structure lists them.", "Wavevectors q are in the reciprocal axes of the conventional cell.", "The remaining notes are on the crystal's structure and ground state.", "In a compound of low-spin Fe, Co or Ni without moments, the gap in r²SCAN+U can be too wide as well as too narrow."], "caution": "Some of these results are doubtful; see the notes after them.", "structure": {"cell": {"a": 7.372, "c": 14.058}, "sites": [["Zn", "6c", 0, 0, 0.1249], ["Ni", "18f", 0.0474, 0.2403, 0.6663], ["O", "6c", 0, 0, 0.2645], ["O", "18f", 0.0453, 0.2378, 0.4007], ["O", "18f", 0.0533, 0.2643, 0.927]], "relaxed_in": "r²SCAN+U (U = 2.4 eV on Ni)", "starting_structure": "a guess, made by putting other elements into another crystal's structure, and relaxing or resizing it with learned potentials"}, "values": {"conductivity_W_per_m_K": null}, "ground_state": {"method": "r²SCAN+U", "program": "dft", "energy_above_hull_meV_per_atom": 118, "magnetic_order": "none"}, "notes_on_the_results": {"notes": ["The conductivity isn't settled, since the mesh of phonons is too coarse for it.", "The solution itself came to 31.3 W/(m K), as a mean over directions. That and the figures below may be far off, and count as no values. The force constants were fitted to the forces in 64 randomly displaced supercells, with Born charges found by perturbation theory with r²SCAN+U.", "By direction, the solution came to 42.0 W/(m K) in the plane of a and b, and 9.83 along c. These values by direction aren't settled, since the mesh of phonons is too coarse for them.", "The heat capacity is 2.81 MJ/(m³ K). In displacements as large as classical thermal motion's, the cubic forces are 13% of the harmonic ones. The strongest bonds set that figure, which says little of a loosely held atom. Over all the modes, most of which carry little heat, the phonons' widths are on average 0.5% of their frequencies. Four-phonon collisions make 4% of the scattering of those that carry the heat.", "Half of the heat is carried by phonons below 81 cm⁻¹, and nine tenths below 145, in a spectrum that reaches 734 and whose widest gap runs from 455 to 497. Half is carried by free paths of over 160 nm, in modes that hold 0.89% of the heat capacity. Half is carried by phonons that are faster than 4.0 km/s, and half by those that live longer than 37 ps. These medians follow whichever modes still carry the heat, so more scattering can raise them.", "By frequency, in steps of 50 cm⁻¹ from zero, the shares of the heat are 20, 62, 9, 1, 2 and 2%, with 4% above 300. By branch, counted from the lowest at each wavevector, the first 6 carry 28, 32, 24, 2, 3 and 1%, and the other 60 together 10%.", "These are the 8 modes with the largest shares of the heat on this mesh of 225 wavevectors, each with its number of equivalent wavevectors, its frequency, speed and lifetime, and their joint share: branch 3 at q = (1/5, 0, 0), ×6, 82 cm⁻¹, 7.2 km/s, 45 ps, 7.4%; branch 2 at q = (1/5, 0, 0), ×6, 49 cm⁻¹, 4.7 km/s, 100 ps, 6.9%; branch 3 at q = (1/5, 0, 1/3), ×6, 84 cm⁻¹, 7.0 km/s, 37 ps, 4.6%; branch 3 at q = (0, 1/5, 1/3), ×6, 84 cm⁻¹, 7.0 km/s, 37 ps, 4.5%; branch 2 at q = (0, 1/5, 1/3), ×6, 51 cm⁻¹, 4.5 km/s, 74 ps, 3.9%; branch 1 at q = (1/5, 0, 0), ×6, 22 cm⁻¹, 2.7 km/s, 170 ps, 3.8%; branch 2 at q = (1/5, 0, 1/3), ×6, 51 cm⁻¹, 4.5 km/s, 72 ps, 3.8%; branch 1 at q = (1/5, 0, 1/3), ×6, 38 cm⁻¹, 3.3 km/s, 76 ps, 2.1%. The modes nearest Γ also stand for the longer waves that the mesh misses, so their shares, and those of the lowest frequencies, depend on the mesh.", "It would be 4% higher without four-phonon scattering, 4% higher with one isotope of each element, and the same by relaxation times, which treat every collision as resisting the flow. Tunnelling between modes gives 1% of it, or 0.40 W/(m K), which is left out of the shares of the heat above. Our own correction for the longest sound waves, which phono3py's mesh samples poorly, gives 17% of the conductivity. In grains of 100 nm, whose walls scatter every phonon, it is 12.9 W/(m K), or 41% as much. Of the heat in those grains, tunnelling aside, half is carried below 89 cm⁻¹ and nine tenths below 274, and the lowest three branches carry 66%. Tunnelling isn't calculated again for the mean values without four-phonon scattering, with one isotope of each element and in grains, but is held at 0.40 W/(m K).", "By the fitted force constants, the lowest optical mode at Γ is 142 cm⁻¹, moving the atoms mostly perpendicular to c, with 78% of its kinetic energy on Zn and 14% on O (11% on O3); and the lowest mode of the waves that double the cell, at q = (0, 0, 3/2), is 36 cm⁻¹, moving the atoms mostly perpendicular to c, with 49% of its kinetic energy on Ni, 31% on O (14% on O2 and 13% on O3) and 20% on Zn. Under 40 cm⁻¹ the fit can be off by tens of cm⁻¹, and can hide a weak instability.", "A separate calculation of its harmonic spectrum, by frozen waves, found no imaginary mode at its own wavevectors."]}, "run_times": {"this_property": ["Drawing of randomly displaced supercells: 2 s on 4 vCPUs (Intel Xeon).", "r²SCAN+U single point, 68 runs: from 14 s (66 atoms, 12 k-points) to 65 s (110 atoms, 9 k-points) on 16 vCPUs (AMD EPYC), summing to 34 min.", "r²SCAN+U DFPT permittivity and Born charges with their ground state (22 atoms, 5×5×5 k-mesh, 6×6×6 k-mesh for the field's response in a reduced basis): 4.8 min on 16 vCPUs (AMD EPYC).", "phono3py and FourPhonon, phonon Boltzmann transport with three-phonon scattering and randomly sampled four-phonon processes, after a fit of force constants to given forces (22 atoms, 225 three-phonon q-points): 4.2 min on 16 vCPUs (AMD EPYC).", "Together these used 11 vCPU-hours."]}}